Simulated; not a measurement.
{"formula": "Na5Pr4Ge4O16F", "space_group": "I-4", "property": "elastic stiffness", "method": {"name": "r²SCAN, from the stresses under strains of about 1% with the atoms relaxed, at 0 K", "program": "our DFT code", "known_error": "In our tests of r²SCAN on semiconductors and insulators without moments, the bulk modulus was typically 6% from the measured one (167 crystals), and the shear modulus 4%, mostly too high (57)."}, "notes": ["The constants are the independent ones, in Voigt's notation, with x along a and y in the plane of a and b.", "The first three moduli are a polycrystal's, as Hill's means of Reuss's and Voigt's bounds, and they give the sound speeds and the Debye temperature. The hydrostatic bulk modulus is a single crystal's, in the limit of zero pressure. The minimum conductivity is Cahill's estimate of what vibrations alone would carry in the same solid fully disordered, at high temperature, and isn't the crystal's.", "An elastically stable crystal can still have unstable vibrations.", "With 4f held in the core, any softening from those electrons' order or their response to a strain is left out. In our tests on 19 such crystals of trivalent lanthanides, eight of them elements, the bulk modulus was typically 4% from the measured one.", "The remaining notes are on the crystal's structure and ground state.", "Pr is calculated as trivalent, with its 4f electrons held in the core, so their moment and levels are left out. Its PAW file is pslibrary's, regenerated with an added f projector that was set by agreement with VASP.", "Pr's filled 4f level can really lie above the anions' bands, and narrow the gap greatly.", "The gap in r²SCAN is usually too narrow, unless a real 4f level lies inside it."], "structure": {"cell": {"a": 12.128, "c": 5.711}, "sites": [["Na", "2a", 0, 0, 0], ["Na", "8g", 0.0868, 0.3953, 0.4741], ["Pr", "8g", 0.116, 0.8177, 0.4743], ["Ge", "8g", 0.1018, 0.248, 0.9895], ["O", "8g", 0.0351, 0.2195, 0.7236], ["O", "8g", 0.0458, 0.1723, 0.2205], ["O", "8g", 0.1061, 0.3902, 0.0445], ["O", "8g", 0.2039, 0.7618, 0.0748], ["F", "2b", 0, 0, 0.5]], "relaxed_in": "r²SCAN", "starting_structure": "a calculated one from the Materials Project"}, "values": {"bulk_modulus_GPa": 88.4, "shear_modulus_GPa": 37.6, "young_modulus_GPa": 98.7, "poisson_ratio": 0.31, "elastically_stable": true, "elastic_constants_GPa": {"C11": 132, "C12": 71.8, "C13": 60.7, "C33": 144, "C44": 42.4, "C66": 33.1, "C16": 0.8}, "density_g_per_cm3": 4.92, "hydrostatic_bulk_modulus_GPa": 88.4, "bulk_modulus_bounds_GPa": [88.4, 88.4], "shear_modulus_bounds_GPa": [37.2, 38.0], "universal_anisotropy_index": 0.1, "bulk_over_shear_modulus": 2.35, "young_moduli_along_x_y_z_GPa": [86.7, 86.7, 108], "linear_compressibilities_along_x_y_z_per_TPa": [3.79, 3.79, 3.75], "longitudinal_sound_speed_km_per_s": 5.31, "transverse_sound_speed_km_per_s": 2.76, "mean_sound_speed_km_per_s": 3.09, "debye_temperature_K": 382, "minimum_lattice_thermal_conductivity_W_per_m_K": 1.0}, "ground_state": {"method": "r²SCAN", "program": "our DFT code", "energy_above_hull_meV_per_atom": 3, "magnetic_order_without_4f_moments": "none"}, "run_times": {"this_property": ["Our DFT code, r²SCAN relaxation in a fixed cell for the elastic constants, 5 runs (30 atoms, 45 k-points): from 17 s (3 steps) to 61 s (6 steps) on 16 vCPUs (AMD EPYC), summing to 3.4 min."]}}